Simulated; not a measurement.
{"step": "Zn(C2H5)2* + MoO2Br2* → Zn(C2H5)2Br* + MoO2Br*", "face": "Mo(110)", "about": "Part of a network of reactions for the thermal atomic layer deposition of Mo on itself. The slab was cut from the crystal at rev-vdW-DF2's lattice (a = 3.149 Å), and is 6.7 Å thick, with its lowest 50% of atoms held. In rev-vdW-DF2's tests of this slab with Cl, CO and an adatom, a finer k-mesh than the energies' moved an energy of adsorption by up to 0.03 eV (1.5%), a wider cell (where the site was the same) by 0.02 eV (0.8%), and more held layers by 0.02 eV (0.9%), where the percentages are of those energies' mean size. ", "method": "Plane-wave PAW DFT in our DFT code. rev-vdW-DF2 made the structures and vibrations, from starts that learned potentials proposed, and r²SCAN+rVV10, optB88-vdW and RPBE are single points on those structures. optB88-vdW is close kin to rev-vdW-DF2, so their agreement shows little, and RPBE has no dispersion, so it binds large fragments too weakly. A star marks what is adsorbed. Each fragment is alone in its cell on a clean face, where a film that grows is crowded and rough. Energies are electronic, with no zero-point energy unless they say so. The slab is Mo100, with its lowest 50 atoms held, in a cell of 1.75 nm² by 25 Å, with a dipole correction. Its k-mesh is 2×2 shifted for structures and 3×3 for energies, which are extrapolated from a Gaussian smearing of 0.2 eV. Each energy had a search for lower electronic states. rev-vdW-DF2's also tested for a magnet, and the other methods have spin only where it found one. Wavenumbers are with the slab held still, so by the reduced mass the stretch of a bond to one of its atoms is too low, by up to about half where that atom is much the lighter. Reactants and products are each at their lowest found, and apart, from runs that aren't among those timed here. For a metal complex that any cycle doses, a whole silane, H2, O2, O3 and N2O, that is only among the forms in which it lands from the gas. Atoms count as bonded within 1.22 times the sum of their covalent radii plus 0.1 Å, and hollows of different stacking aren't told apart.", "search": "The learned potential PET-MAD began 36 scans and 80 guesses with the bonds half made, and refined the lowest. DFT tried 1 of the lowest paths, and a lower one may exist. Moves between sites and conformers are taken to be faster than the step. One calculator jumped between all these structures, which is the likely cause of any warning on its trajectory's energy.", "known_errors": ["Against 15 barriers of small molecules on Ru, Rh, Ir and NiAl, derived from measurements (three are those of functionals that match molecular beams, one of them RPBE), the mean absolute error was 0.41 eV (46% of the mean size) in rev-vdW-DF2, 0.50 (55%) in r²SCAN+rVV10, 0.35 (39%) in optB88-vdW and 0.16 (18%) in RPBE. On average rev-vdW-DF2 put the 7 from the gas 0.56 eV (77%) too low, the 5 splittings on the surface 0.29 eV (31%) too low and the 3 recombinations 0.28 eV (22%) too high. In rev-vdW-DF2, 29 differences between them of over 0.2 eV (0.87 on average) were 58% off, and 86% had the right sign. So rev-vdW-DF2 missed our pass mark (0.2 eV and 25%, with differences under 50% off and 85% right in sign). RPBE met it. Trends between faces are barely tested. No measured case had a halogen, a precursor or a large ligand, or was on Mo or a silicide.", "In all 26 whole reactions that were checked against tabulated enthalpies (of metal halides, carbonyls and RuO₄), all four methods put the way from the gaseous precursor to the film too far uphill, by a mean 1.6 to 1.9 eV a molecule (47% to 57% of the mean size). Their spread doesn't show this error, and how it's shared among the steps is unknown.", "A random 162 steps were searched again on PET-MAD alone, about three times as hard and from another seed. In rev-vdW-DF2 its top was over 0.1 eV lower (about 14% of a typical barrier) in 24, and that much higher in 11. Only 10 of the lower ones were converged saddles that lead to the products, and those were at most 0.5 eV lower.", "As a test of the program alone, VASP made r²SCAN+rVV10 single points on the same structures for 1099 steps of smaller fragments without spin. Its barriers differed from our DFT code's by a mean 0.004 eV (0.6% of their mean size), and by at most 0.03."], "outcome": "On the lowest proposed path DFT found no saddle, and its products relaxed straight back to the reactants. The path may rise further, so the barrier is a lower bound for it. The top is no stationary point: DFT relaxed it with its reacting coordinates held where PET-MAD's path was highest, and with springs on any other bond within the adsorbate that was about to part.", "top_above_the_reactants_eV": {"r²SCAN+rVV10": 0.77, "optB88-vdW": 0.84, "RPBE": 1.16}, "rates": {"about": "By transition-state theory, at kT/h over the highest in free energy of the top and the two sides, with no tunnelling, diffusion or count of equivalent paths. Where two fragments meet, a constant is per site, and is to be multiplied by both coverages. The adsorbate's atoms vibrate harmonically on a rigid slab, with imaginary modes and those under 50 cm⁻¹ raised to that, which understates the entropy of what is loosely bound.", "°C": [200, 300, 400], "forward": {"rev-vdW-DF2_zero_point_change_to_the_top_eV": -0.06, "rev-vdW-DF2_prefactor_over_the_top_at_300_°C_per_s": "4.5e+11", "log10_rate_constant_per_s": {"rev-vdW-DF2": [3.7, 5.1, 6.1], "r²SCAN+rVV10": [4.1, 5.4, 6.4], "optB88-vdW": [3.3, 4.8, 5.8], "RPBE": [-0.1, 2.0, 3.4], "range": [4.2, 3.4, 3.0], "range_without_RPBE": [0.8, 0.6, 0.6]}}}, "in_rev-vdW-DF2": {"apart": {"Zn(C2H5)2*": "Zn to 4 Mo; C to 1 Mo; H to 1 Mo", "MoO2Br2*": "Mo to 4 Mo; Br to 3 Mo; Br to 2 Mo; O to 2 Mo; O to 3 Mo", "MoO2Br*": "Mo to 4 Mo; Br to 1 Mo; O to 3 Mo (×2)"}, "along_the_path": {"before": {"eV_against_the_top_on_the_structures_mesh": -0.87, "parting_Mo16–Br17_Å": 2.81, "forming_Zn1–Br17_Å": 3.82, "bonded": "Zn to 4 Mo; C to 1 Mo (×2); Mo to 4 Mo; Br to 3 Mo; Br to 2 Mo; O to 3 Mo; O to 2 Mo"}, "top": {"eV_against_the_top_on_the_structures_mesh": 0.0, "parting_Mo16–Br17_Å": 4.48, "forming_Zn1–Br17_Å": 2.33, "bonded": "Zn to 3 Mo; C to 1 Mo (×2); Mo to 4 Mo; Br to 2 Mo (×2); O to 3 Mo (×2)"}}, "at_the_top": {"bonds_to_the_slab_Å": {"Zn1–Mo(s)": [2.69, 2.74, 2.76], "C2–Mo(s)": [2.64], "C9–Mo(s)": [2.47], "Mo16–Mo(s)": [2.49, 2.5, 2.8, 2.81], "Br17–Mo(s)": [2.71, 3.17], "Br18–Mo(s)": [2.8, 2.87], "O19–Mo(s)": [2.11, 2.14, 2.19], "O20–Mo(s)": [2.13, 2.15, 2.15]}, "own_bonds_Å": {"Zn1–C2": 2.05, "C2–C5": 1.53, "Zn1–C9": 2.09, "C9–C12": 1.52, "Zn1–Br17": 2.33, "Mo16–Br18": 2.62, "Mo16–O19": 2.14, "Mo16–O20": 2.14}, "bader_charge_e": -2.82, "bader_charges_e": {"Zn1": 0.56, "C2": -0.34, "C5": 0.03, "C9": -0.39, "C12": 0.02, "Mo16": 0.7, "Br17": -0.51, "Br18": -0.52, "O19": -1.11, "O20": -1.1}, "work_function_eV": {"clean": 4.84, "with_it": 4.22}, "d_band_centre_of_the_bonded_atoms_when_clean_eV": -0.2, "largest_move_of_a_slab_atom_Å": 0.17, "wavenumbers_cm-1": "30i 29 45 55 71 87 88 97 100 104 107 123 127 150 189 194 212 230 239 244 247 271 310 319 332 349 392 415 432 435 462 479 861 869 933 937 991 993 1117 1131 1137 1159 1303 1330 1344 1353 1380 1423 1426 1432 2502 2588 2666 2906 2909 2934 2936 2961 2983 2986", "structure_Å": "Zn1 0.00 0.00 2.22; C2 0.14 1.99 2.70; H3 -0.81 2.11 3.24; H4 0.04 2.79 1.90; C5 1.35 2.37 3.55; H6 1.30 3.42 3.89; H7 1.42 1.73 4.45; H8 2.29 2.24 3.00; C9 -1.51 -1.39 2.61; H10 -1.80 -0.80 3.50; H11 -2.50 -1.43 2.07; C12 -1.07 -2.79 3.01; H13 -1.92 -3.49 3.14; H14 -0.37 -3.26 2.27; H15 -0.49 -2.79 3.95; Mo16 3.93 -4.99 1.83; Br17 2.08 -0.98 2.58; Br18 6.27 -4.02 2.50; O19 1.86 -5.32 1.43; O20 4.29 -7.06 1.41; Mo(s) -1.49 -1.05 0.17; Mo(s) 1.26 -1.05 -0.01; Mo(s) 0.34 1.62 0.09; Mo(s) 2.98 -6.28 -0.08; Mo(s) 2.16 -3.65 0.13; Mo(s) 5.78 -6.23 0.11; Mo(s) 4.89 -3.54 0.03; Mo(s) 3.97 -1.04 0.03; Mo(s) 7.61 -3.68 0.06; Mo(s) 0.33 -6.13 0.09; Mo(s) 4.00 -8.72 0.07"}}, "notes": ["Zn(C2H5)2Br* has no energy, as it relaxed to Zn(C2H5)* + C2H5* + Br*.", "Whatever has over nine atoms other than H is in a wider cell than the rest. Each energy is taken against its own cell's clean slab."], "run_times": ["a search for a fragment's poses with the learned potential PET-MAD (115 atoms): 2,025 s on 16 vCPUs (Intel Xeon).", "a search for a step's saddles with the learned potential PET-MAD (120 atoms): 2,952 s on 16 vCPUs (Intel Xeon).", "rev-vdW-DF2 search for a saddle and its ends in our DFT code, with the learned potential PET-MAD choosing the steps (120 atoms): 1,047 s on 16 vCPUs (AMD EPYC).", "rev-vdW-DF2 relaxation of a slab in our DFT code (100 atoms): 112 s on 16 vCPUs (AMD EPYC).", "rev-vdW-DF2 single point on a slab in our DFT code, with a search for lower electronic states, 2 runs (100 atoms): 64 to 610 s each on 16 vCPUs (AMD EPYC).", "r²SCAN+rVV10 single point on a slab in our DFT code, with a search for lower electronic states, 2 runs (100 to 120 atoms): 253 to 699 s each on 16 vCPUs (AMD EPYC, Intel Xeon).", "optB88-vdW single point on a slab in our DFT code, with a search for lower electronic states, 2 runs (100 to 120 atoms): 78 to 354 s each on 16 vCPUs (AMD EPYC, Intel Xeon).", "RPBE single point on a slab in our DFT code, with a search for lower electronic states, 2 runs (100 to 120 atoms): 63 to 266 s each on 16 vCPUs (AMD EPYC, Intel Xeon).", "a run of our DFT code that needed more memory (120 atoms): 630 s on 16 vCPUs (Intel Xeon).", "rev-vdW-DF2 single point on a slab in our DFT code, with a search for lower electronic states (120 atoms): 382 s on 32 vCPUs (Intel Xeon).", "rev-vdW-DF2 force constants of an adsorbate by finite differences in our DFT code, 4 runs (120 atoms): 1,056 to 3,603 s each on 16 vCPUs (AMD EPYC, Intel Xeon)."]}